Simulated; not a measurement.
{"formula": "Tl3LaY2Te6", "space_group": "C2/m", "property": "spin–orbit splittings at the band edges", "method": {"name": "r²SCAN with spin–orbit coupling", "program": "dft", "known_error": "In our tests on 11 semiconductors with no atom heavier than tellurium, r²SCAN's split-off energies were typically 5% under the measured ones (in Carrier and Wei, arXiv:cond-mat/0403409), while its gaps are usually too narrow, and its spin splittings have had only one test against measurement (Sakano et al., arXiv:1205.3005)."}, "notes": ["The bands, and so the gap, were made self-consistent with spin–orbit coupling, with no atom moved.", "The crystal has an inversion, which with time reversal keeps every level twofold, so no band's spins are split.", "Coordinates of k are in the reciprocal axes of the conventional cell.", "The remaining notes are on the crystal's structure and ground state.", "Without spin–orbit coupling, a narrow gap in r²SCAN+rVV10 of a compound of Sb, Te, Hg or Tl can be too wide as well as too narrow."], "structure": {"cell": {"a": 7.776, "b": 13.458, "c": 8.474, "beta": 107.8}, "sites": [["Tl", "2a", 0, 0, 0], ["Tl", "4g", 0, 0.337, 0], ["La", "2d", 0, 0.5, 0.5], ["Y", "4h", 0, 0.1672, 0.5], ["Te", "4i", 0.2272, 0, 0.7165], ["Te", "8j", 0.2459, 0.3276, 0.7202]], "relaxed_in": "r²SCAN+rVV10", "starting_structure": "a calculated one from the Alexandria database"}, "values": {"r²SCAN_gap_without_the_coupling_eV": 0.96, "r²SCAN_gap_with_the_coupling_eV": 0.86, "valence_top_at": "zone-boundary point k = (0, 0, 0.5)", "conduction_bottom_at": "zone-boundary point k = (0.5, 0.5, −0.5)", "valence_spin_splitting_meV": 0, "valence_spin_splitting_coefficient_α_eV_Å": 0, "conduction_spin_splitting_meV": 0, "conduction_spin_splitting_coefficient_α_eV_Å": 0}, "ground_state": {"method": "r²SCAN+rVV10", "program": "dft", "energy_above_hull_meV_per_atom": 3, "magnetic_order": "none"}, "notes_on_the_results": {"notes": ["Without the coupling, the valence edge at the zone-boundary point k = (0, 0, 0.5) has three levels within 980 meV. With it, the second pair of levels there lies 808 meV lower than the first, and the third 1.48 eV lower. The closest fit to one threefold level has a split-off energy of 835 meV. That doesn't count as a value, since levels so far apart may be unrelated, and fit by chance.", "Without the coupling, the conduction edge isn't a threefold level that lies clear of the other bands, so it gets no split-off energy."]}, "run_times": {"this_property": ["r²SCAN single point, 2 runs (12 atoms): 31 s (3×3×3 k-mesh) and 69 s (100 k-points) on 4 vCPUs (Intel Xeon).", "r²SCAN single point with band energies, 2 runs (12 atoms, 3×3×3 k-mesh): 12 s (bands at 61 k-points) and 23 s (bands at 81 k-points) on 16 vCPUs (Intel Xeon).", "r²SCAN+SOC single point with band energies (12 atoms, 3×3×3 k-mesh, with a search for the band edges over many further k-points): 38 s on 16 vCPUs (Intel Xeon).", "Together these used 26 vCPU-minutes."]}}